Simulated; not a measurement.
{"formula": "YOF", "space_group": "P2_1/c", "property": "point defect", "of": {"defect": "O vacancy"}, "method": {"name": "HSE06 supercell at one k-point, with the atoms held where r²SCAN left them after a search in PBEsol, and corrected for its size", "program": "VASP 6.6.1, with our DFT code for the band gap and the permittivities, and pydefect 0.10.1 for the correction", "known_error": "Seven anion vacancies' levels were 0.5 eV from measured ones on average."}, "notes": ["Charges from +2 to −4 were calculated, in a supercell of 72 atoms whose images lie 10.2 Å apart. There, at one mean-value k-point, away from Γ, VASP relaxed 16 defect structures with PBEsol, and then, with r²SCAN, the best at each charge that the defect held. A relaxation stops, often at its first step in the second functional, once it is predicted to gain under 4 meV more in the first or 8 meV in the second, and that gain is counted. One that runs out of steps may have up to 50 meV left. The size correction (after Kumagai and Oba) uses a static permittivity of 7.5 to 11.3 by axis.", "The remaining notes are on the crystal's structure and ground state.", "The gap in r²SCAN is typically 20 to 30% too narrow, by our tests."], "caution": "Some of these results are doubtful; see the notes after them.", "values": {"host_band_gap_eV": 6.66, "stable_charges": [2, 1, 0, -1, -2], "further_charges_may_be_stable": true, "transition_levels": [{"charges": "+2/+1", "above_valence_band_eV": 3.4, "below_conduction_band_eV": 3.26}, {"charges": "+1/0", "above_valence_band_eV": 4.41, "below_conduction_band_eV": 2.25}, {"charges": "0/-1", "above_valence_band_eV": 6.23, "below_conduction_band_eV": 0.43}, {"charges": "-1/-2", "above_valence_band_eV": 6.41, "below_conduction_band_eV": 0.24}]}, "structure": {"cell": {"a": 5.607, "b": 5.502, "c": 5.596, "beta": 99.7}, "sites": [["Y", "4e", 0.1953, 0.0245, 0.2863], ["O", "4e", 0.036, 0.7478, 0.51], ["F", "4e", 0.4468, 0.1868, 0.6422]], "relaxed_in": "r²SCAN", "starting_structure": "a calculated one from the Alexandria database"}, "ground_state": {"method": "r²SCAN", "program": "our DFT code", "energy_above_hull_meV_per_atom": 6, "magnetic_order": "none"}, "notes_on_the_results": {"notes": ["VASP then ran HSE06 on seven of the defect's structures and on the perfect cell, with the atoms held. Those are the states that were stable in r²SCAN or might become so, and the hybrid hasn't tested any other charge. The valence-band top is the perfect cell's highest level, moved by r²SCAN's step from its k-point to the true top, and the gap of 6.7 eV is HSE06's by our DFT code.", "The study in r²SCAN has these doubts. A charge more negative than −2 would be unusual for this defect, and isn't counted. Its last electrons may be trapped on the host's atoms beside it. With the Fermi level at the valence-band top, F on O's site and a distant vacancy of F together cost 0.8 eV less, so there this vacancy may turn into such a pair. Whether a charge more negative than −2 is stable isn't known, since that turns on an energy that this method can't give. The hybrid ran only on its structures, so a level beside a charge of −3 isn't settled here either.", "As the Fermi level rises through the gap, the defect's charge goes from +2 to +1, then 0, then −1, then −2. (+2/+1) lies 3.40 eV above the valence-band top and 3.26 eV below the conduction-band bottom. (+1/0) lies 4.41 eV above the valence-band top and 2.25 eV below the conduction-band bottom. (0/−1) lies 6.23 eV above the valence-band top and 0.43 eV below the conduction-band bottom. (−1/−2) lies 6.41 eV above the valence-band top and 0.24 eV below the conduction-band bottom.", "Counting from the valence-band top, the study from r²SCAN's energies, in the same gap, has (+2/+1) at 3.32 eV; (+1/0) at 4.41 eV; (0/−1) at 6.09 eV; (−1/−2) at 6.29 eV; (−2/−3) at 6.63 eV. Not all of that study's levels are settled.", "At a charge of +2, its 4 nearest Y (at first 2.23 to 2.28 Å away) move about 0.25 Å outwards. At a charge of +1, with one unpaired electron and 82% of the atoms' spin on four Y, its 4 nearest Y (at first 2.23 to 2.28 Å away) move about 0.1 Å outwards. At a charge of 0, its 4 nearest Y (at first 2.23 to 2.28 Å away) move by under 0.05 Å on average. At a charge of −1, with one unpaired electron and 78% of the atoms' spin on three Y, its 4 nearest Y (at first 2.23 to 2.28 Å away) move about 0.05 Å inwards. At a charge of −2, its 4 nearest Y (at first 2.23 to 2.28 Å away) move about 0.05 Å inwards.", "That near the conduction-band bottom, and at so high a charge, (−1/−2) may not lie in the gap at all, given the error of the correction for the cell's size.", "The charge −1 is stable by only 0.09 eV, which is within this method's error, so it may not be stable at all. In the study in r²SCAN, the last electron at a charge of −1 and −2 is bound hardly more deeply, if at all, than one that traps itself in the perfect crystal, which gains 0.60 eV with its self-interaction avoided. So it may belong or pass to the host, and those charges may not be stable. HSE06 often makes so wide a gap too narrow, by a few tenths of an eV or, in the widest, by over 2 eV, so levels may lie further from one edge or both than is given, and one just inside the true gap may be missed.", "The remaining notes are on the crystal's structure and ground state.", "The crystal lies 6 meV per atom above another structure of this formula, a measured one (COD 2106385) in space group R-3m."]}, "run_times": {"this_property": ["Our DFT code, r²SCAN single point (12 atoms, 60 k-points): 8 s on 4 vCPUs (AMD EPYC).", "Our DFT code, HSE06 single point with band energies (12 atoms, 36 k-points, bands at 5 k-points): 42 s on 16 vCPUs (AMD EPYC).", "Our DFT code, r²SCAN single point with band energies (12 atoms, 126 k-points, bands at 4 k-points): 10 s on 4 vCPUs (AMD EPYC).", "Our DFT code, r²SCAN DFPT Γ-point phonons, permittivity and Born charges with their ground state (12 atoms, 60 k-points, further k-points of its own for the field's response): 19 s on 16 vCPUs (AMD EPYC).", "pydefect, finite-size charge corrections, 26 runs: 2 to 3 s each on 4 vCPUs (AMD EPYC), summing to 74 s.", "Its runs, timed or not, include those on the perfect crystal, and the semilocal search for the defect's structures."]}}